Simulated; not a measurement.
{"material": "amorphous SiO₂/largely crystalline HfO₂ with an oxide layer of 75% Ti and 25% Ta", "family": "dipole layers between amorphous silica and largely crystalline hafnia", "design": {"dopant": "Ti", "codopant": "Ta", "share": 25}, "added_cations_1e14_per_cm2": {"Ta": 1.81, "Ti": 5.44}, "method": "Learned potentials made this structure. NEP89 quenched the two films, and PET-MAD relaxed them, and then, with every mass set to 25 u, melted the middle of the stack at 5000 K, held it at 3200 K for 4.5 ps, cooled it to 1400 K in 9 ps and then to 100 K, and relaxed it. r²SCAN at 500 eV (PAW, Γ point, dipole correction) then relaxed it for up to 12 steps, towards 0.12 eV/Å. Atoms tagged 0 stayed where the potentials put them, and those tagged 2 moved as one body. The undoped stacks' and crystalline oxides' values were calculated beforehand in the DFT code, with the same PAW files. A threshold shift is the vacuum step of a blank, which is the same stack with a layer of HfO₂, less this stack's.", "check_against_measurements": "This method missed its check: for six elements, differences between mean shifts were 0.32 V off, where 0.25 was allowed and predicting no change gives 0.44. That supports a large change's direction, and not its size. The other quantities are unchecked. Measured with Ti alone, in other stacks: about +0.25 V for 1 nm of its oxide (Maeng et al., Applied Physics Letters 96, 082905, 2010).", "limits": "There is no silicon channel, gate metal or fixed charge, and the layer was put at the interface by hand. The potentials have no explicit long-range electrostatics. PET-MAD's energies favour large dipoles more than r²SCAN's do, so it probably exaggerates differences between layers. The slab's free faces can set its gap. The melt's height is fixed by an assumed volume for each oxide, which the added thickness mostly repeats.", "note": "This is one small glass. Its step scatters from glass to glass by 0.6 to 1.2 V, depending on the layer, so only the mean of many is a prediction. A state's shares are as the DFT code divides it among the atoms, and another division would give other shares.", "zero_of_the_shifts": "The blank only adds HfO₂ to HfO₂, which should shift nothing, yet its vacuum step lies 0.26 ± 0.05 V from that of the stack with no layer, for an unknown cause. So the zero of these shifts is unsure by about that much, and those from the blank were mostly more negative than the measured ones.", "threshold_shift_of_all_cells_V": {"mean": -0.002, "standard_error": 0.066, "cells": 128, "mean_from_the_stack_with_no_layer": 0.263}, "r2SCAN": {"vacuum_step_hafnia_less_silica_eV": -1.678, "slab_gap_eV": 3.303, "highest_filled_state_shares": {"O": 0.95, "Si": 0.0, "Hf": 0.04, "Ti": 0.0, "Ta": 0.0}, "lowest_empty_state_shares": {"O": 0.22, "Si": 0.0, "Hf": 0.03, "Ti": 0.75, "Ta": 0.0}, "threshold_shift_V": 0.727, "largest_force_left_eV_per_angstrom": 0.105, "dopants": {"Ta": {"effective_coordination_number": 5.4, "oxygen_bond_angstrom": 1.941, "share_of_its_oxygens_on_Si": 0.36, "share_of_its_oxygens_on_Hf": 0.45}, "Ti": {"effective_coordination_number": 4.7, "oxygen_bond_angstrom": 1.899, "share_of_its_oxygens_on_Si": 0.18, "share_of_its_oxygens_on_Hf": 0.59}}, "Si_O_Si_bridges": 42, "oxygens_on_one_Si": 12, "O_O_bonds": 0}, "structure_from_the_learned_potentials": {"cell_angstrom": [10.5, 10.5, 29.0], "elements": "O O O O Si O O Si O O O Si O O Si O O Si O O O O O O O O O O Si O Si O Si O O Si O Si O O O O Si O Si O O Si O O Si Si Si O O Si O O O O O Si Si O Si Si O Si Si Si O O O O O O O O O O Hf Hf Hf Hf Hf O Hf O O Hf Hf O O O O O O O O Hf O O O Hf Hf O Hf O O Hf Hf O Hf O O Hf O O O O O O Hf O O Hf Hf Hf O O Hf Hf Hf O Hf O O O O O O O O O O O Ti O Ti O O O O Ta O O Ti O O O O Ti Ti O Ta O Ti O O", "tags": "0100001010110000100011001011011001110111011010101010100011111110001101102121212122212111221212222211221212211112222121111221121121112222111112211111111111111111111111111", "positions_angstrom": [[1.927, 1.31, 7.694], [6.475, 9.105, 11.482], [3.949, 4.829, 5.923], [0.362, 1.265, 5.573], [1.901, 1.433, 6.062], [4.692, 8.739, 5.439], [2.677, 7.038, 18.344], [2.369, 4.428, 6.053], [5.44, 1.766, 12.391], [0.579, 6.617, 7.497], [9.031, 8.512, 13.176], [4.095, 6.98, 13.033], [9.398, 4.539, 7.274], [5.057, 4.369, 8.124], [8.849, 8.543, 6.119], [2.846, 0.21, 5.547], [0.823, 9.292, 11.808], [0.757, 1.27, 8.811], [10.086, 7.746, 5.398], [2.122, 8.178, 5.918], [0.115, 1.334, 11.946], [9.433, 3.53, 11.472], [7.41, 8.107, 5.486], [7.438, 3.297, 8.499], [4.924, 2.375, 9.726], [5.612, 6.641, 6.733], [4.688, 8.058, 9.713], [0.506, 6.929, 12.636], [5.364, 5.053, 6.693], [1.445, 4.542, 11.418], [5.019, 2.871, 11.298], [6.166, 9.104, 7.557], [8.04, 3.655, 7.022], [3.61, 3.352, 11.963], [10.406, 5.121, 9.561], [8.459, 8.107, 9.332], [9.86, 1.13, 8.006], [1.263, 0.285, 11.476], [4.549, 7.48, 14.506], [0.676, 2.672, 9.636], [2.357, 2.89, 5.5], [8.196, 9.686, 9.606], [5.907, 7.734, 10.755], [6.804, 4.389, 6.212], [2.487, 4.339, 12.604], [1.598, 4.3, 7.509], [9.668, 9.436, 16.092], [5.981, 8.136, 6.249], [5.309, 6.831, 11.95], [1.528, 5.65, 5.298], [5.364, 8.782, 15.066], [9.491, 1.085, 6.419], [5.963, 3.552, 9.204], [8.904, 10.156, 5.967], [3.611, 9.394, 7.745], [0.962, 7.053, 5.98], [2.973, 7.989, 12.471], [9.37, 7.556, 10.601], [7.077, 7.245, 9.698], [1.23, 0.179, 9.859], [6.093, 4.068, 10.8], [6.954, 10.29, 10.448], [1.422, 8.252, 12.862], [8.875, 8.168, 7.693], [4.966, 9.235, 8.636], [0.256, 5.11, 8.012], [6.129, 5.245, 14.504], [0.227, 3.905, 10.577], [3.306, 9.262, 6.146], [9.442, 7.243, 12.233], [5.631, 10.463, 9.513], [8.444, 2.309, 6.199], [2.63, 6.467, 23.64], [2.562, 0.096, 20.04], [2.626, 1.218, 23.642], [5.433, 8.776, 16.696], [6.128, 8.907, 23.698], [9.715, 2.507, 19.208], [4.375, 1.257, 21.688], [7.262, 0.478, 15.538], [9.629, 5.096, 22.168], [4.379, 2.51, 23.272], [0.88, 7.759, 23.27], [9.646, 3.649, 17.414], [7.877, 7.76, 23.27], [1.344, 2.812, 17.107], [2.543, 9.124, 18.476], [9.566, 0.01, 19.986], [7.878, 1.26, 21.687], [0.879, 2.509, 23.271], [0.79, 1.311, 19.564], [2.629, 8.907, 23.702], [4.28, 8.529, 19.368], [0.88, 3.981, 21.882], [0.874, 1.258, 21.686], [2.629, 3.658, 23.7], [9.627, 6.464, 23.64], [7.876, 6.509, 21.685], [3.011, 4.535, 16.392], [3.934, 1.179, 13.588], [6.127, 6.466, 23.64], [9.629, 3.655, 23.693], [6.417, 7.635, 19.094], [2.631, 10.346, 22.173], [9.6, 9.281, 18.172], [6.128, 1.217, 23.642], [6.128, 5.096, 22.169], [8.841, 4.688, 15.677], [9.708, 5.525, 20.16], [7.939, 6.297, 19.521], [4.213, 1.618, 19.603], [7.878, 9.232, 21.882], [6.128, 10.346, 22.172], [9.629, 8.904, 23.693], [6.129, 3.658, 23.697], [7.846, 1.275, 19.501], [4.376, 6.507, 21.683], [9.036, 7.45, 18.365], [2.581, 9.282, 16.554], [2.302, 2.607, 19.57], [6.071, 5.218, 19.975], [4.378, 3.98, 21.883], [4.378, 7.758, 23.27], [4.686, 10.114, 14.443], [0.801, 0.105, 17.899], [7.879, 2.51, 23.271], [1.148, 10.23, 15.729], [6.247, 3.826, 18.281], [4.378, 9.23, 21.883], [2.711, 5.246, 19.954], [0.966, 6.396, 19.492], [4.464, 6.498, 19.259], [9.63, 10.345, 22.17], [0.882, 9.232, 21.884], [2.629, 5.095, 22.17], [7.878, 3.982, 21.881], [4.427, 0.263, 18.163], [8.063, 4.79, 18.231], [6.141, 3.334, 16.229], [5.176, 5.508, 17.476], [0.7, 4.961, 18.088], [9.629, 1.213, 23.643], [0.878, 6.506, 21.686], [0.749, 8.39, 19.18], [7.63, 1.12, 11.121], [6.155, 0.002, 20.086], [7.768, 2.092, 15.695], [4.229, 3.232, 18.325], [8.435, 9.527, 14.575], [7.701, 2.332, 17.722], [7.697, 10.101, 18.202], [9.558, 2.138, 16.052], [6.903, 8.564, 14.631], [8.834, 1.896, 12.349], [4.042, 2.971, 14.749], [2.178, 1.246, 14.916], [7.927, 4.904, 14.165], [1.271, 8.925, 14.305], [7.94, 3.022, 13.748], [2.673, 0.654, 12.159], [3.342, 5.56, 13.231], [2.267, 3.093, 15.377], [2.406, 3.966, 18.149], [8.922, 0.583, 13.68], [5.835, 9.377, 18.445], [1.599, 3.759, 13.843], [4.95, 4.564, 15.709], [6.165, 2.458, 19.783], [8.562, 5.984, 12.816]]}, "structure_after_r2SCAN": {"cell_angstrom": [10.5, 10.5, 29.0], "elements": "O O O O Si O O Si O O O Si O O Si O O Si O O O O O O O O O O Si O Si O Si O O Si O Si O O O O Si O Si O O Si O O Si Si Si O O Si O O O O O Si Si O Si Si O Si Si Si O O O O O O O O O O Hf Hf Hf Hf Hf O Hf O O Hf Hf O O O O O O O O Hf O O O Hf Hf O Hf O O Hf Hf O Hf O O Hf O O O O O O Hf O O Hf Hf Hf O O Hf Hf Hf O Hf O O O O O O O O O O O Ti O Ti O O O O Ta O O Ti O O O O Ti Ti O Ta O Ti O O", "tags": "0100001010110000100011001011011001110111011010101010100011111110001101102121212122212111221212222211221212211112222121111221121121112222111112211111111111111111111111111", "positions_angstrom": [[1.927, 1.31, 7.694], [6.485, 8.901, 11.458], [3.949, 4.829, 5.923], [0.362, 1.265, 5.573], [1.901, 1.433, 6.062], [4.692, 8.739, 5.439], [2.95, 6.502, 18.102], [2.369, 4.428, 6.053], [5.45, 1.309, 12.072], [0.579, 6.617, 7.497], [9.149, 8.414, 12.936], [4.223, 6.505, 12.834], [9.398, 4.539, 7.274], [5.057, 4.369, 8.124], [8.849, 8.543, 6.119], [2.846, 0.21, 5.547], [1.027, 8.792, 11.384], [0.757, 1.27, 8.811], [10.086, 7.746, 5.398], [2.122, 8.178, 5.918], [0.171, 0.813, 11.944], [9.668, 3.335, 11.583], [7.41, 8.107, 5.486], [7.438, 3.297, 8.499], [4.907, 2.215, 9.467], [5.612, 6.641, 6.733], [4.681, 8.01, 9.663], [0.43, 6.581, 12.48], [5.364, 5.053, 6.693], [1.63, 4.446, 11.388], [4.986, 2.496, 11.089], [6.166, 9.104, 7.557], [8.04, 3.655, 7.022], [3.554, 2.836, 11.791], [10.46, 5.014, 9.579], [8.446, 8.003, 9.278], [9.86, 1.13, 8.006], [1.329, -0.146, 11.286], [4.644, 7.107, 14.258], [0.791, 2.581, 9.72], [2.357, 2.89, 5.5], [8.211, 9.559, 9.646], [5.914, 7.577, 10.639], [6.804, 4.389, 6.212], [2.624, 3.939, 12.524], [1.598, 4.3, 7.509], [9.864, 8.95, 15.861], [5.981, 8.136, 6.249], [5.416, 6.512, 11.734], [1.528, 5.65, 5.298], [5.532, 8.336, 14.822], [9.491, 1.085, 6.419], [5.937, 3.467, 9.143], [8.904, 10.156, 5.967], [3.611, 9.394, 7.745], [0.962, 7.053, 5.98], [2.998, 7.321, 12.202], [9.343, 7.34, 10.476], [7.058, 7.136, 9.552], [1.169, 0.022, 9.699], [6.016, 3.783, 10.787], [6.974, 10.146, 10.496], [1.498, 7.792, 12.537], [8.875, 8.168, 7.693], [4.966, 9.235, 8.636], [0.256, 5.11, 8.012], [6.286, 4.92, 14.434], [0.36, 3.841, 10.609], [3.306, 9.262, 6.146], [9.407, 7.038, 12.096], [5.66, 10.389, 9.574], [8.444, 2.309, 6.199], [2.884, 5.887, 23.345], [2.815, -0.475, 19.744], [2.88, 0.638, 23.348], [5.605, 8.217, 16.444], [6.382, 8.327, 23.404], [9.956, 1.962, 18.94], [4.629, 0.677, 21.394], [7.368, -0.073, 15.542], [9.882, 4.516, 21.873], [4.632, 1.93, 22.978], [1.133, 7.179, 22.975], [9.867, 3.213, 17.175], [8.131, 7.18, 22.975], [1.613, 2.209, 16.983], [2.842, 8.574, 18.161], [9.856, -0.537, 19.704], [8.131, 0.68, 21.393], [1.132, 1.929, 22.976], [1.064, 0.79, 19.257], [2.882, 8.327, 23.407], [4.564, 7.976, 19.112], [1.134, 3.401, 21.587], [1.128, 0.678, 21.392], [2.882, 3.078, 23.405], [9.881, 5.884, 23.346], [8.129, 5.929, 21.391], [3.218, 3.997, 16.213], [4.033, 0.696, 13.356], [6.38, 5.886, 23.345], [9.882, 3.075, 23.399], [6.686, 7.055, 18.769], [2.884, 9.766, 21.878], [9.884, 8.724, 17.938], [6.382, 0.637, 23.348], [6.382, 4.516, 21.874], [9.11, 4.404, 15.476], [9.959, 4.914, 19.865], [8.194, 5.733, 19.254], [4.494, 1.009, 19.327], [8.132, 8.652, 21.588], [6.382, 9.766, 21.878], [9.882, 8.324, 23.399], [6.382, 3.078, 23.402], [8.118, 0.735, 19.209], [4.63, 5.927, 21.388], [9.384, 6.871, 18.165], [2.752, 8.681, 16.225], [2.606, 2.05, 19.408], [6.322, 4.651, 19.703], [4.632, 3.4, 21.588], [4.632, 7.178, 22.975], [4.91, 9.704, 14.224], [1.053, -0.439, 17.617], [8.132, 1.93, 22.976], [1.344, 9.712, 15.473], [6.478, 3.247, 18.011], [4.632, 8.65, 21.589], [2.938, 4.669, 19.657], [1.188, 5.869, 19.191], [4.726, 5.954, 19.011], [9.884, 9.765, 21.876], [1.136, 8.652, 21.589], [2.882, 4.515, 21.875], [8.131, 3.402, 21.586], [4.645, -0.33, 17.867], [8.26, 4.259, 17.949], [6.385, 2.806, 15.933], [5.376, 4.933, 17.255], [0.967, 4.437, 17.789], [9.882, 0.633, 23.348], [1.131, 5.926, 21.391], [1.052, 7.867, 18.908], [7.743, 0.956, 11.13], [6.358, -0.534, 19.788], [7.992, 1.554, 15.39], [4.48, 2.598, 18.022], [8.515, 9.189, 14.478], [7.939, 1.791, 17.456], [7.976, 9.513, 17.992], [9.788, 1.783, 15.785], [7.08, 8.085, 14.418], [9.011, 1.651, 12.297], [4.197, 2.463, 14.525], [2.34, 0.763, 14.705], [8.079, 4.628, 14.055], [1.423, 8.597, 13.915], [8.031, 2.757, 13.632], [2.757, 0.161, 11.954], [3.663, 5.013, 13.145], [2.448, 2.588, 15.219], [2.683, 3.392, 17.987], [8.868, 0.445, 13.775], [6.095, 8.813, 18.164], [1.719, 3.346, 13.738], [5.139, 4.035, 15.502], [6.43, 1.901, 19.522], [8.493, 5.831, 12.706]]}, "run_times": ["melt and quench of 2 cells with the learned potential PET-MAD, 64 runs (169 atoms): 2,321 to 8,262 s each on 4 vCPUs (AMD EPYC, Intel Xeon).", "r²SCAN relaxation, 128 runs (169 atoms): 108 to 1,834 s each on 16 vCPUs (AMD EPYC, Intel Xeon).", "HSE06 single point, 4 runs (169 atoms): 456 to 996 s each on 16 vCPUs (AMD EPYC, Intel Xeon)."]}